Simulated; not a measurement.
{"formula": "Ga2TaNb2S6", "space_group": "R32", "property": "orbital make-up of the electronic states", "method": {"name": "r²SCAN+rVV10, with Löwdin's projections of the states", "program": "our DFT code", "known_error": "In our tests on 61 crystals, our DFT code and VASP agreed within 0.05 eV on a centre and 1 point on a share nine times in ten, but another choice of orbitals often changes a share by 10 to 60% of itself, and typically moves a centre by 0.1 eV, or by 0.3 for an early metal's d and 0.7 for a metal's p."}, "notes": ["Our DFT code projects the states on free atoms' orbitals, made orthogonal by Löwdin's method, and our own script averages over energy, so counts and shares are approximate.", "A shell's centre is the mean energy of the middle 80% of its filled states, over all its element's atoms, and its marks are the means around their 10% and 90% points. Its count includes its share of the bonds, so a formally empty shell has one too.", "Energies are from the Fermi level, and states are counted down to −17 eV. A shell may have gaps between its marks, so its centre is a mean and needn't be a level. Weight in a distant band can pull a mark far out, and the centre too.", "Densities of states are of both spins, and are converged to about 5%, except beside narrow peaks and in dips. Those at the Fermi level are averaged over about 0.1 eV, so beside a steep edge they take in its tail.", "The rest of the states lies in shells that aren't named, such as most elements' outer s, or in no orbital, as between the atoms. Most metals' empty p shells aren't projected on, so their neighbours' counts and shares take in part of that weight.", "These states are calculated without spin–orbit coupling, which would split Ta 5d."], "values": {"filled_shells": {"Ga 4s": {"electrons_per_atom": 1.7, "centre_eV": -3.98, "lower_mark_eV": -7.9, "upper_mark_eV": -1.0}, "Ga 4p": {"electrons_per_atom": 1.2, "centre_eV": null, "lower_mark_eV": null, "upper_mark_eV": -1.0}, "Ta 5d": {"electrons_per_atom": 3.9, "centre_eV": null, "lower_mark_eV": null, "upper_mark_eV": -0.4}, "Nb 4d": {"electrons_per_atom": 4.2, "centre_eV": -2.99, "lower_mark_eV": null, "upper_mark_eV": -0.4}, "S 3p": {"electrons_per_atom": 4.4, "centre_eV": -3.82, "lower_mark_eV": -6.1, "upper_mark_eV": -1.9}}, "states_at_the_fermi_level_per_eV_per_atom": 0.25, "mean_states_per_eV_per_atom_in_ranges_from_the_fermi_level": {"−1.5 to 0 eV": 0.42, "−0.3 to 0 eV": 0.32, "0 to 0.3 eV": 0.18, "0 to 1.5 eV": 0.062}, "shares_at_the_fermi_level_percent": {"Nb 4d": 54, "Ta 5d": 21, "S 3p": 15, "Ga 4p": 4, "Ga 4s": 2, "the rest": 4}, "states_at_the_fermi_level_per_eV_per_atom_of_its_element": {"Ga 4s": 0.027, "Ga 4p": 0.049, "Ta 5d": 0.57, "Nb 4d": 0.74, "S 3p": 0.069}}, "structure": {"cell": {"a": 5.774, "c": 23.482}, "sites": [["Ga", "6c", 0, 0, 0.1431], ["Ta", "3a", 0, 0, 0], ["Nb", "6c", 0, 0, 0.3333], ["S", "18f", 0.0003, 0.3327, 0.0665]], "relaxed_in": "r²SCAN+rVV10", "starting_structure": "a calculated one, made by putting other elements into a structure from the Materials Project or the Crystallography Open Database and relaxing it with the learned potential PET-OMat"}, "ground_state": {"method": "r²SCAN+rVV10", "program": "our DFT code", "energy_above_hull_meV_per_atom": 81, "magnetic_order": "none"}, "notes_on_the_results": {"notes": ["Part of Ga 4p lies far down, among the s bands, which pull its lower mark down to −13.7 eV, and can pull its centre too, which comes out at −5.14 eV, so neither is given as a value.", "Part of Ta 5d lies far down, among the s bands, which pull its lower mark down to −10.0 eV, and can pull its centre too, which comes out at −3.27 eV, so neither is given as a value.", "Part of Nb 4d lies far down, among the s bands, which pull its lower mark down to −9.0 eV, so that isn't given as a value.", "Within 1.5 eV of the Fermi level the density of states, per eV and atom and averaged over about 0.1 eV, is highest (0.86) at −0.60 eV. It stays above half of that from −0.88 to −0.33 eV. Unaveraged, it is under 0.002, as in a gap or a very light band, from about +1.13 to +1.43 eV."]}, "run_times": {"this_property": ["Our DFT code, r²SCAN+rVV10 single point with density of states (11 atoms, 7×7×7 k-mesh, 14×14×14 k-mesh for the density of states): 46 s on 16 vCPUs (AMD EPYC)."]}}